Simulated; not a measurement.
{"material": "amorphous Si₈₈H₁₂ at 2.167 g/cm³", "family": "covalent amorphous films", "design": {"base": "Si", "second": "H", "second_percent": 12, "third": null, "third_percent": 0, "fourth": null, "fourth_percent": 0, "packing": 95}, "nominal_atomic_percent": {"H": 12.0, "Si": 88.0}, "method": "One cell of this glass, which learned potentials quenched from the melt and DFT then relaxed. One cell's values scatter about the glass's. Springs hindered gas molecules from forming while it was hot, and where there is Si they also hinder any O from bonding to C or H. The density is an input. So fast a quench leaves far more dangling bonds than a real film has, and the composition may really crystallise or unmix. VASP then calculated the cells in r²SCAN+rVV10 at one k-point, without spin. A cell counts as relaxed if no force is over 0.15 eV/Å. A learned potential proposes how the ions follow a strain or a field, and directions in which it slides are pinned. That can leave one cell's modulus a fifth too high. The moduli are Voigt's averages, an upper bound. Neighbours are counted within 0.4 Å of the sum of their covalent radii but not across four-membered rings, and their means are over the atoms other than hydrogen. The mean bond length averages each kind of bond's median, and leaves out bonds to hydrogen. The formation energy is from the elements' crystals and molecules, whose runs had their own cutoff and k-meshes, with no correction. The electrons' responses are plain r²SCAN's. The spectrum is of independent electrons on a finer mesh, with the empty bands raised by HSE06's shift. The index is at 633 nm, from ε∞ in a finite field, with that spectrum's dispersion. A defect's absorption can pull a cell's index below √ε∞.", "check_against_measurements": {"summary": "Against measurements on deposited films, at their measured densities, this method's mean error, and its root-mean-square error in a change, were: Young's modulus 15% high and 31% (9 cases, and 4 with no value); index 31% high and 76% (10 cases, and 7 with no value); dielectric constant κ 4% low and 23% (13 cases, and 1 with no value). Over amorphous materials of all sorts, they were 1% high and 2% for 50 bond lengths, and 1% high and 13% for 53 coordination numbers. The index did no better than predicting no change. No formation energy or thermal conductivity was compared.", "properties": {"Young's modulus": {"bar": "missed, with an error in a change of 31%, against a bar of 22% and 143% for predicting no change", "least_change_taken_as_resolved": "37%"}, "dielectric constant κ": {"bar": "missed, with an error in a change of 23%, against a bar of 15% and 40% for predicting no change", "least_change_taken_as_resolved": "27%"}, "mean bond length": {"bar": "missed, with an error in a change of 2.7% among films, against a bar of 2% and 22% for predicting no change", "least_change_taken_as_resolved": "4%"}, "mean coordination number": {"bar": "missed, with an error in a change of 13% (15% among films), against a bar of 10% and 69% for predicting no change", "least_change_taken_as_resolved": "17%"}}, "failed": {"refractive index": "an error in a change of 76%, against a bar of 3.5% and 18% for predicting no change"}}, "atoms_in_the_cell": {"H": 12, "Si": 94}, "density_g_per_cm3": 2.167, "youngs_modulus_gpa": 94.096, "mean_coordination": 4.0, "mean_bond_length_angstrom": 2.352, "formation_energy_ev_per_atom": 0.265, "pressure_gpa": 0.941, "static_dielectric_constant": 14.133, "refractive_index": 4.046, "bulk_modulus_gpa": 60.978, "shear_modulus_gpa": 37.856, "electronic_dielectric_constant": 13.17, "hse06_gap_between_levels_at_gamma_ev": 0.931, "failures": [], "structure_from_the_learned_potential": {"cubic_cell_side_angstrom": 12.667, "positions_angstrom": {"H": [[6.101, 4.909, 4.19], [1.664, 2.329, 5.921], [4.336, 2.866, 6.368], [3.172, 12.366, 6.093], [3.596, 11.171, 1.243], [2.442, 10.603, 3.461], [2.752, 3.553, 4.962], [7.173, 10.772, 3.027], [6.701, 0.438, 3.283], [5.031, 10.837, 4.468], [6.881, 0.815, 5.477], [2.711, 8.385, 3.31]], "Si": [[12.11, 11.608, 0.051], [5.576, 9.832, 5.428], [11.497, 6.119, 10.461], [5.415, 5.842, 10.409], [10.844, 12.32, 4.929], [10.607, 8.215, 10.532], [11.263, 1.842, 5.45], [0.925, 0.908, 3.286], [0.456, 0.842, 0.984], [0.748, 6.207, 5.366], [9.574, 8.843, 8.597], [2.721, 11.857, 11.028], [11.789, 6.284, 0.096], [0.461, 11.182, 7.348], [2.12, 3.987, 9.977], [2.413, 4.5, 12.237], [12.376, 10.666, 5.206], [6.849, 11.039, 11.85], [2.977, 0.602, 9.178], [11.819, 1.665, 10.035], [8.793, 8.253, 3.907], [2.736, 11.774, 7.395], [10.946, 3.081, 3.453], [6.315, 6.249, 1.148], [9.792, 11.823, 12.122], [3.45, 5.555, 2.749], [3.672, 12.453, 0.476], [4.073, 10.044, 8.15], [5.666, 6.116, 3.413], [9.795, 5.051, 9.342], [10.274, 9.366, 5.358], [0.2, 7.87, 1.595], [8.588, 9.961, 0.282], [1.073, 11.187, 3.382], [8.281, 11.926, 10.184], [7.455, 3.307, 2.005], [10.3, 11.419, 2.841], [9.838, 11.126, 8.635], [3.58, 3.596, 1.34], [9.494, 6.105, 0.67], [6.039, 2.23, 11.433], [10.916, 7.919, 7.019], [8.663, 4.364, 6.048], [11.894, 12.103, 9.159], [8.418, 10.082, 2.581], [7.859, 0.563, 6.577], [9.295, 11.38, 6.356], [5.108, 1.662, 9.248], [1.868, 7.875, 6.514], [2.679, 1.417, 1.798], [5.725, 3.96, 0.552], [9.403, 2.3, 6.872], [5.927, 0.319, 0.133], [9.365, 0.318, 1.397], [6.8, 4.825, 7.373], [9.761, 6.364, 2.997], [10.333, 5.623, 7.133], [0.324, 4.381, 0.528], [12.117, 6.488, 3.372], [1.182, 2.108, 8.979], [0.249, 8.909, 7.889], [8.179, 2.921, 10.825], [8.741, 7.852, 11.947], [0.529, 11.112, 10.803], [0.193, 4.296, 2.874], [0.559, 5.474, 9.08], [8.966, 3.807, 0.262], [2.386, 6.744, 8.461], [8.91, 4.297, 3.709], [0.451, 2.525, 6.748], [10.496, 2.303, 1.251], [2.038, 4.651, 4.27], [0.194, 8.889, 10.285], [2.605, 7.643, 2.014], [2.306, 7.869, 10.489], [3.604, 6.453, 11.846], [9.89, 2.696, 9.186], [6.73, 7.805, 10.562], [3.896, 4.997, 8.811], [5.362, 9.294, 11.686], [7.213, 0.976, 1.995], [6.18, 7.088, 6.925], [4.589, 7.868, 0.731], [3.584, 9.799, 10.373], [7.256, 8.598, 8.414], [12.485, 4.777, 6.973], [5.004, 3.374, 7.602], [6.241, 10.597, 7.652], [6.777, 0.096, 8.563], [6.652, 7.858, 4.756], [12.217, 10.203, 1.883], [12.163, 2.397, 12.3], [7.466, 4.83, 9.675], [4.126, 8.369, 6.577]]}}, "structure_relaxed_by_dft": {"cubic_cell_side_angstrom": 12.667, "positions_angstrom": {"H": [[6.194, 4.903, 4.125], [1.707, 2.337, 5.926], [4.351, 2.818, 6.376], [3.195, 12.377, 6.082], [3.463, 11.224, 1.248], [2.407, 10.585, 3.384], [2.77, 3.602, 5.004], [7.112, 10.72, 3.014], [6.72, 0.431, 3.323], [5.032, 10.824, 4.473], [6.845, 0.928, 5.496], [2.709, 8.398, 3.336]], "Si": [[11.999, 11.555, 0.022], [5.58, 9.815, 5.426], [11.518, 6.145, 10.448], [5.455, 5.857, 10.355], [10.809, 12.343, 4.92], [10.599, 8.243, 10.558], [11.292, 1.84, 5.505], [0.946, 0.907, 3.286], [0.15, 0.833, 1.058], [0.73, 6.239, 5.365], [9.601, 8.854, 8.589], [2.695, 11.878, 11.005], [11.85, 6.295, 0.074], [0.469, 11.186, 7.336], [2.141, 4.013, 9.986], [2.465, 4.499, 12.253], [12.361, 10.697, 5.184], [6.801, 11.021, 11.867], [2.993, 0.612, 9.17], [11.823, 1.677, 9.989], [8.798, 8.215, 3.911], [2.747, 11.785, 7.381], [10.963, 3.111, 3.533], [6.369, 6.285, 1.108], [9.713, 11.777, 12.116], [3.473, 5.568, 2.779], [3.602, 12.481, 0.442], [4.063, 10.053, 8.174], [5.687, 6.107, 3.377], [9.779, 5.091, 9.359], [10.263, 9.357, 5.363], [0.225, 7.853, 1.592], [8.527, 9.911, 0.286], [1.042, 11.176, 3.321], [8.23, 11.882, 10.172], [7.551, 3.267, 1.958], [10.256, 11.373, 2.854], [9.818, 11.137, 8.604], [3.65, 3.611, 1.38], [9.577, 6.059, 0.638], [6.048, 2.212, 11.463], [10.959, 7.919, 7.011], [8.649, 4.367, 6.059], [11.886, 12.099, 9.147], [8.374, 10.046, 2.582], [7.831, 0.6, 6.572], [9.251, 11.395, 6.328], [5.113, 1.69, 9.268], [1.878, 7.922, 6.477], [2.556, 1.494, 1.705], [5.789, 3.982, 0.537], [9.416, 2.305, 6.89], [5.885, 0.304, 0.16], [9.349, 0.269, 1.402], [6.811, 4.811, 7.409], [9.75, 6.34, 2.969], [10.331, 5.63, 7.14], [0.37, 4.407, 0.557], [12.091, 6.49, 3.369], [1.222, 2.13, 8.989], [0.273, 8.914, 7.913], [8.209, 2.833, 10.848], [8.721, 7.797, 11.947], [0.512, 11.105, 10.806], [0.2, 4.307, 2.905], [0.574, 5.493, 9.076], [9.137, 3.723, 0.238], [2.383, 6.763, 8.416], [8.904, 4.286, 3.715], [0.497, 2.55, 6.757], [10.62, 2.171, 1.399], [2.046, 4.678, 4.286], [0.197, 8.878, 10.297], [2.624, 7.652, 2.036], [2.308, 7.856, 10.464], [3.642, 6.453, 11.828], [9.906, 2.743, 9.183], [6.725, 7.838, 10.545], [3.89, 5.025, 8.781], [5.334, 9.285, 11.692], [7.205, 0.95, 2.014], [6.186, 7.073, 6.944], [4.6, 7.859, 0.736], [3.556, 9.812, 10.386], [7.275, 8.618, 8.402], [12.489, 4.8, 6.976], [5.0, 3.377, 7.598], [6.229, 10.611, 7.651], [6.758, 0.117, 8.567], [6.659, 7.831, 4.766], [12.168, 10.166, 1.869], [12.214, 2.462, 12.237], [7.468, 4.758, 9.727], [4.138, 8.367, 6.607]]}}, "run_times": ["melt and quenches on learned NEPs in LAMMPS, and an anneal on PET-MAD-S 1.6, 6 runs (105 to 112 atoms): 2,306 to 4,956 s each on 4 vCPUs (AMD EPYC, Intel Xeon).", "r²SCAN+rVV10 relaxation in VASP, 6 runs (105 to 112 atoms): 217 to 329 s each on 16 vCPUs (AMD EPYC, Intel Xeon).", "r²SCAN response to a field in VASP, 4 runs (106 to 112 atoms): 595 to 1,428 s each on 16 vCPUs (AMD EPYC, Intel Xeon).", "r²SCAN+rVV10 force constants in VASP, 4 runs (106 to 112 atoms): 330 to 478 s each on 16 vCPUs (AMD EPYC, Intel Xeon).", "r²SCAN+rVV10 elastic constants in VASP, 6 runs (105 to 112 atoms): 409 to 830 s each on 16 vCPUs (AMD EPYC, Intel Xeon).", "HSE06 levels in VASP, 4 runs (106 to 112 atoms): 54 to 175 s each on 16 vCPUs (AMD EPYC, Intel Xeon).", "r²SCAN optical spectrum in VASP, 4 runs (106 to 112 atoms): 229 to 437 s each on 16 vCPUs (AMD EPYC, Intel Xeon)."]}